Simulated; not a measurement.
{"formula": "Sr2AuSn3", "space_group": "Fmmm", "property": "Mössbauer parameters", "of": {"nucleus": "197Au"}, "method": {"name": "r²SCAN", "program": "dft", "known_error": "Those of linear gold(I) were 11 to 38% too small, and those of square-planar gold(III) up to 1.9 mm/s off, most of all where the measured one is near zero."}, "notes": ["Spin–orbit coupling is left out, which can move the gradients at and beside Au and Sn. In our tests it moved some heavy elements' by next to nothing, and Bi's in Bi₂Se₃ by over half.", "The line was fitted to shifts from −1.47 to +2.45 mm/s, so one outside that range may be further off."], "values": {"sites": {"Au": {"isomer_shift_mm_per_s": null, "quadrupole_splitting_mm_per_s": 2.28, "Vzz_1e21_V_per_m2": 21.5, "asymmetry": 0.03, "Vzz_axis": "along a"}}}, "structure": {"cell": {"a": 9.539, "b": 9.454, "c": 16.36}, "sites": [["Sr", "8f", 0.25, 0.25, 0.25], ["Sr", "8g", 0.2483, 0, 0], ["Au", "8i", 0, 0, 0.3335], ["Sn", "8i", 0, 0, 0.1712], ["Sn", "16m", 0, 0.2429, 0.4146]], "relaxed_in": "r²SCAN", "starting_structure": "a calculated one from the Alexandria database"}, "ground_state": {"method": "r²SCAN", "program": "dft", "energy_above_hull_meV_per_atom": 31, "magnetic_order": "none"}, "notes_on_the_results": {"notes": ["The parameters are for atoms at rest. Velocities are for the γ ray of 77.3 keV. The splitting has the sign of eQVzz, for the ground level's tabulated quadrupole moment Q of +547 mb (Stone, IAEA, INDC(NDS)-0833, 2021).", "At Au the isomer shift comes out as +2.94 mm/s.", "By Löwdin's projections in the DFT code, Au's d orbitals hold 9.67 electrons, and dxy + dx²−y² − (dxz + dyz)/2 − dz² is −0.08, with z along the axis of Vzz. These counts move charge from anions to cations, so they compare only between sites with like neighbours, and to about 0.03 electron. A positive imbalance makes Vzz more positive, but uneven p orbitals, which aren't counted, often outweigh it.", "The isomer shift is against a source in Pt, from the density at the nucleus by a straight line that is fitted to the measured shifts of 12 sites. It misses those by nearly a fifth of their range, so the shift isn't given as a value."]}, "run_times": {"this_property": ["r²SCAN single point with electric field gradients (12 atoms, 512 k-points): 72 s on 4 vCPUs (Intel Xeon).", "r²SCAN single point with electric field gradients on a coarser k-mesh as a check (12 atoms, 243 k-points): 43 s on 4 vCPUs (Intel Xeon).", "r²SCAN single point (12 atoms, 243 k-points): 16 s on 16 vCPUs (AMD EPYC).", "Together these used 12 vCPU-minutes."]}}